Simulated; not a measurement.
{"formula": "KMgSbTe3", "space_group": "P2_1/m", "property": "orbital make-up of the electronic states", "method": {"name": "r²SCAN+rVV10, with Löwdin's projections of the states", "program": "our DFT code", "known_error": "In our tests on 61 crystals, our DFT code and VASP agreed within 0.05 eV on a centre and 1 point on a share nine times in ten, but another choice of orbitals often changes a share by 10 to 60% of itself, and typically moves a centre by 0.1 eV, or by 0.3 for an early metal's d and 0.7 for a metal's p."}, "notes": ["Our DFT code projects the states on free atoms' orbitals, made orthogonal by Löwdin's method, and our own script averages over energy, so counts and shares are approximate.", "A shell's centre is the mean energy of the middle 80% of its filled states, over all its element's atoms, and its marks are the means around their 10% and 90% points. Its count includes its share of the bonds, so a formally empty shell has one too.", "Energies are from the valence-band top, and states are counted down to −17 eV. A shell may have gaps between its marks, so its centre is a mean and needn't be a level. Weight in a distant band can pull a mark far out, and the centre too.", "The shares of the highest filled and the lowest empty state are means over any states that are degenerate with them. Those within 0.3 eV can differ, since a flatter band nearby can outweigh that state.", "The rest of the states lies in shells that aren't named, such as most elements' outer s, or in no orbital, as between the atoms. Most metals' empty p shells aren't projected on, so their neighbours' counts and shares take in part of that weight.", "These states are calculated without spin–orbit coupling, which would split Sb 5p and Te 5p.", "The remaining notes are on the crystal's structure and ground state.", "The gap in r²SCAN+rVV10 is typically 20 to 30% too narrow, by our tests.", "With spin–orbit coupling a gap in r²SCAN+rVV10 is usually too narrow, so it needn't be nearer the real one than the gap without."], "structure": {"cell": {"a": 9.566, "b": 4.472, "c": 10.385, "beta": 105.91}, "sites": [["K", "2e", 0.203, 0.25, 0.2439], ["Mg", "2e", 0.0892, 0.25, 0.612], ["Sb", "2e", 0.6696, 0.25, 0.123], ["Te", "2e", 0.1125, 0.25, 0.885], ["Te", "2e", 0.5461, 0.25, 0.8404], ["Te", "2e", 0.7867, 0.25, 0.4754]], "relaxed_in": "r²SCAN+rVV10", "starting_structure": "a calculated one from the Alexandria database"}, "values": {"filled_shells": {"K 3p": {"electrons_per_atom": 6.0, "centre_eV": -14.08, "lower_mark_eV": -14.1, "upper_mark_eV": -14.0}, "Sb 5s": {"electrons_per_atom": 1.9, "centre_eV": -8.37, "lower_mark_eV": -11.8, "upper_mark_eV": -1.3}, "Sb 5p": {"electrons_per_atom": 2.7, "centre_eV": null, "lower_mark_eV": null, "upper_mark_eV": -1.8}, "Te 5s": {"electrons_per_atom": 1.9, "centre_eV": -10.48, "lower_mark_eV": -11.5, "upper_mark_eV": -7.6}, "Te 5p": {"electrons_per_atom": 4.8, "centre_eV": -1.89, "lower_mark_eV": -3.9, "upper_mark_eV": -0.6}}, "shares_within_0.3_eV_of_the_valence_band_top_percent": {"Te 5p": 81, "Sb 5s": 13, "Sb 5p": 3, "the rest": 4}, "shares_within_0.3_eV_of_the_conduction_band_bottom_percent": {"Sb 5p": 56, "Te 5p": 25, "Te 5s": 9, "the rest": 9}, "shares_of_the_highest_filled_state_percent": {"Te 5p": 82, "Sb 5s": 13, "Sb 5p": 2, "the rest": 4}, "shares_of_the_lowest_empty_state_percent": {"Sb 5p": 60, "Te 5p": 18, "Te 5s": 12, "the rest": 10}}, "ground_state": {"method": "r²SCAN+rVV10", "program": "our DFT code", "energy_above_hull_meV_per_atom": 11, "magnetic_order": "none"}, "notes_on_the_results": {"notes": ["Part of Sb 5p lies far down, among the s bands, which pull its lower mark down to −8.6 eV, and can pull its centre too, which comes out at −3.51 eV, so neither is given as a value.", "The highest energy at which K 3p holds most of the states is −14.02 eV, and the next band begins 1.55 eV above that."]}, "run_times": {"this_property": ["Our DFT code, r²SCAN+rVV10 single point with density of states (12 atoms, 54 k-points, 468-point k-mesh for the density of states): 28 s on 16 vCPUs (AMD EPYC)."]}}